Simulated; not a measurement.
{"formula": "TiNb3N4", "space_group": "Pm-3m", "property": "barrier to an atom's migration", "of": {"atom": "N", "mechanism": "interstitial", "path": "the easiest"}, "method": {"name": "a search for hops in the learned potential PET-MAD, which gave no path to be calculated in r²SCAN", "program": "UPET 0.3.1 and ASE 3.30", "known_error": "For self-interstitials in our tests, plain r²SCAN was within 0.06 eV of the measured barrier in four pure metals, and 0.8 eV above it in platinum."}, "notes": ["Within one search, any second potential only recalculates the energies, with no atom moved, and its figures aren't given here."], "values": {"barrier_eV": null}, "structure": {"cell": {"a": 4.373}, "sites": [["Ti", "1a", 0, 0, 0], ["Nb", "3c", 0, 0.5, 0.5], ["N", "1b", 0.5, 0.5, 0.5], ["N", "3d", 0.5, 0, 0]], "relaxed_in": "r²SCAN", "starting_structure": "an ordered model of a disordered alloy, made by putting other elements into a structure from the Materials Project or the Crystallography Open Database and relaxing it with the learned potential PET-OMat"}, "ground_state": {"method": "r²SCAN", "program": "dft", "energy_above_hull_meV_per_atom": 178, "magnetic_order": "none"}, "notes_on_the_results": {"notes": ["No barrier is given, since the perfect crystal is unstable in the learned potential PET-MAD: relaxed from small random shifts, its atoms end up to 0.2 Å from their sites, and its energy falls by 34 meV per atom, which is too far for the search to follow hops between those sites. That rests on structures that the potential relaxed and DFT didn't."]}, "run_times": {"this_property": ["The learned potential PET-MAD, relaxations and nudged elastic bands for an interstitial's hops, unfinished (65 atoms): 33 s on 16 vCPUs (Intel Xeon)."]}}